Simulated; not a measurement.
{"formula": "InGaAl2Br8", "space_group": "P-3m1", "property": "band gap", "method": {"name": "HSE06, without phonons or spin–orbit coupling, but for the values that name the coupling", "program": "dft", "known_error": "In our tests on 31 oxides and halides of Zn, Cd, Ga, In, Ge, Sn or Sb, HSE06's gap was nearly always narrower than the measured one, by 0.55 eV on average."}, "values": {"band_gap_eV": 3.61, "gap_type": "indirect", "valence_top_at": "K", "conduction_bottom_at": "Γ", "least_direct_gap_eV": 3.9, "least_direct_gap_at": "Γ", "band_gap_with_spin_orbit_eV": 3.59}, "structure": {"cell": {"a": 7.52, "c": 9.47}, "sites": [["In", "1a", 0, 0, 0], ["Ga", "1b", 0, 0, 0.5], ["Al", "2d", "1/3", "2/3", 0.1821], ["Br", "2d", "1/3", "2/3", 0.942], ["Br", "6i", 0.1673, 0.8327, 0.271]], "relaxed_in": "r²SCAN+rVV10", "starting_structure": "a calculated one from the Alexandria database"}, "ground_state": {"method": "r²SCAN+rVV10", "program": "dft", "energy_above_hull_meV_per_atom": 75, "band_gap_eV": 3.19, "magnetic_order": "none"}, "notes_on_the_results": {"notes": ["The gap with spin–orbit coupling is HSE06's, less the 0.02 eV that the coupling takes from the gap in r²SCAN on this structure."]}, "run_times": {"this_property": ["HSE06 single point with band energies (12 atoms, 18 k-points, bands at 2 k-points): 17 s on 16 vCPUs (Intel Xeon).", "r²SCAN single point, 2 runs (12 atoms): 6 s (18 k-points) and 10 s (100 k-points) on 4 vCPUs (Intel Xeon).", "r²SCAN single point with band energies, 2 runs (12 atoms, 18 k-points): 15 s (bands at 6 k-points) and 27 s (bands at 25 k-points) on 4 vCPUs (Intel Xeon).", "r²SCAN+SOC single point with band energies (12 atoms, 18 k-points, with a search for the band edges over many further k-points): 8 s on 16 vCPUs (Intel Xeon).", "Together these used 11 vCPU-minutes.", "Of these, the runs added for a study of the band edges with spin–orbit coupling (methods run: r²SCAN, r²SCAN+SOC) used 6.0 vCPU-minutes.", "A calculation may also rest on runs that weren't added for it."]}}